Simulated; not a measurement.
{"formula": "SrSO3", "space_group": "P2_1/m", "property": "spin–orbit splittings at the band edges", "method": {"name": "r²SCAN with spin–orbit coupling", "program": "dft", "known_error": "In our tests on 11 semiconductors with no atom heavier than tellurium, r²SCAN's split-off energies were typically 5% under the measured ones (in Carrier and Wei, arXiv:cond-mat/0403409), while its gaps are usually too narrow, and its spin splittings have had only one test against measurement (Sakano et al., arXiv:1205.3005)."}, "notes": ["The bands, and so the gap, were made self-consistent with spin–orbit coupling, with no atom moved.", "The crystal has an inversion, which with time reversal keeps every level twofold, so no band's spins are split.", "Coordinates of k are in the reciprocal axes of the conventional cell.", "The remaining notes are on the crystal's structure and ground state.", "The gap in r²SCAN is typically 20 to 30% too narrow, by our tests."], "values": {"r²SCAN_gap_without_the_coupling_eV": 4.93, "r²SCAN_gap_with_the_coupling_eV": 4.93, "valence_top_at": "near k = (0.5, 0.25, −0.5)", "conduction_bottom_at": "near k = (0.5, 0.33, −0.5)", "valence_spin_splitting_meV": 0, "valence_spin_splitting_coefficient_α_eV_Å": 0, "conduction_spin_splitting_meV": 0, "conduction_spin_splitting_coefficient_α_eV_Å": 0}, "structure": {"cell": {"a": 4.435, "b": 5.273, "c": 6.285, "beta": 105.89}, "sites": [["Sr", "2e", 0.1583, 0.25, 0.2776], ["S", "2e", 0.4237, 0.25, 0.8285], ["O", "2e", 0.7826, 0.25, 0.8745], ["O", "4f", 0.3164, 0.0212, 0.6758]], "relaxed_in": "r²SCAN", "starting_structure": "a calculated one from the Open Quantum Materials Database"}, "ground_state": {"method": "r²SCAN", "program": "dft", "energy_above_hull_meV_per_atom": 71, "magnetic_order": "none"}, "notes_on_the_results": {"notes": ["Without the coupling, neither edge is a threefold level that lies clear of the other bands, so no split-off energy is given."]}, "run_times": {"this_property": ["r²SCAN+SOC single point with band energies (10 atoms, 60 k-points, with a search for the band edges over many further k-points): 8 s on 16 vCPUs (AMD EPYC)."]}}